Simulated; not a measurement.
{"formula": "RuIrGa2", "space_group": "P4/mmm", "property": "plasma frequency and Fermi velocity", "method": {"name": "r²SCAN", "program": "The DFT code and BoltzTraP2 26.3.1", "known_error": "In our tests on 28 metals, its plasma frequencies missed the measured ones by 13% in the median and were mostly too high, most of all in the magnets Fe and FeSn, at 1.7 and 2.6 times the measured."}, "notes": ["BoltzTraP2 interpolated the bands from 816 irreducible k-points. The sums over the Fermi surface are at 300 K, without spin–orbit coupling. The plasma frequency is Drude's, unscreened. All electrons are taken to have one mean free path λ, which isn't calculated. Correlations that make electrons heavier are left out."], "structure": {"cell": {"a": 3.005, "c": 6.025}, "sites": [["Ru", "1a", 0, 0, 0], ["Ir", "1b", 0, 0, 0.5], ["Ga", "2h", 0.5, 0.5, 0.2422]], "relaxed_in": "r²SCAN", "starting_structure": "a calculated one from the Open Quantum Materials Database"}, "values": {"plasma_frequency_eV": 6.37, "rms_fermi_velocity_1e5_m_per_s": 8.13, "resistivity_times_mean_free_path_1e-16_ohm_m2": 10.7, "lowest_plasma_frequency_eV": 6.08, "highest_plasma_frequency_eV": 6.51, "resistivity_times_mean_free_path_along_best_axis_1e-16_ohm_m2": 9.92, "resistivity_times_mean_free_path_along_worst_axis_1e-16_ohm_m2": 12.7}, "ground_state": {"method": "r²SCAN", "program": "dft", "energy_above_hull_meV_per_atom": 27, "magnetic_order": "none"}, "notes_on_the_results": {"notes": ["The plasma frequency is 6.51 eV in the ab plane and 6.08 along c, with a root mean square of 6.37. On their own k-mesh, these sums have 0.32 states per eV and atom at the Fermi level.", "The resistivity times λ is 9.92 × 10⁻¹⁶ Ω m² in the ab plane and 12.7 along c, with a harmonic mean of 10.7.", "The remaining notes are on the crystal's structure and ground state.", "The crystal lies 27 meV per atom above another structure of this formula, one from the Materials Project in space group Fm-3m."]}, "run_times": {"this_property": ["r²SCAN single point with band energies, 5 runs (4 atoms, 810 k-points): from 10 s (bands at 135 k-points) to 20 s (bands at 320 k-points) on 4 vCPUs (Intel Xeon), summing to 73 s.", "BoltzTraP2, band interpolation and Boltzmann transport, 3 runs (4 atoms, 5 bands): from 15 s (354 irreducible k-points) to 19 s (816 irreducible k-points) on 4 vCPUs (AMD EPYC), summing to 52 s.", "Together these used 8.3 vCPU-minutes."]}}